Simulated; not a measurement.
{"formula": "Hf2Pt2Sn", "space_group": "P4/mbm", "property": "orbital make-up of the electronic states", "method": {"name": "r²SCAN, with Löwdin's projections of the states", "program": "our DFT code", "known_error": "In our tests on 61 crystals, our DFT code and VASP agreed within 0.05 eV on a centre and 1 point on a share nine times in ten, but another choice of orbitals often changes a share by 10 to 60% of itself, and typically moves a centre by 0.1 eV, or by 0.3 for an early metal's d and 0.7 for a metal's p."}, "notes": ["Our DFT code projects the states on free atoms' orbitals, made orthogonal by Löwdin's method, and our own script averages over energy, so counts and shares are approximate.", "A shell's centre is the mean energy of the middle 80% of its filled states, over all its element's atoms, and its marks are the means around their 10% and 90% points. Its count includes its share of the bonds, so a formally empty shell has one too.", "Energies are from the Fermi level, and states are counted down to −12 eV, or −17 for Hf 5d, Sn 5s and Sn 5p. A shell may have gaps between its marks, so its centre is a mean and needn't be a level. Weight in a distant band can pull a mark far out, and the centre too.", "Densities of states are of both spins, and are converged to about 5%, except beside narrow peaks and in dips. Those at the Fermi level are averaged over about 0.1 eV, so beside a steep edge they take in its tail.", "The rest of the states lies in shells that aren't named, such as most elements' outer s, or in no orbital, as between the atoms. Most metals' empty p shells aren't projected on, so their neighbours' counts and shares take in part of that weight.", "These states are calculated without spin–orbit coupling, which would split Hf 5d, Pt 5d and Sn 5p."], "structure": {"cell": {"a": 7.5, "c": 3.413}, "sites": [["Hf", "4g", 0.1664, 0.6664, 0], ["Pt", "4h", 0.3694, 0.8694, 0.5], ["Sn", "2b", 0, 0, 0.5]], "relaxed_in": "r²SCAN", "starting_structure": "a calculated one from the Open Quantum Materials Database"}, "values": {"filled_shells": {"Hf 5d": {"electrons_per_atom": 3.0, "centre_eV": -3.38, "lower_mark_eV": -6.5, "upper_mark_eV": -0.6}, "Pt 5d": {"electrons_per_atom": 8.9, "centre_eV": -4.35, "lower_mark_eV": -5.8, "upper_mark_eV": -2.5}, "Sn 5s": {"electrons_per_atom": 1.4, "centre_eV": -8.2, "lower_mark_eV": -10.1, "upper_mark_eV": -2.8}, "Sn 5p": {"electrons_per_atom": 2.9, "centre_eV": -3.78, "lower_mark_eV": -7.0, "upper_mark_eV": -1.0}}, "states_at_the_fermi_level_per_eV_per_atom": 0.37, "mean_states_per_eV_per_atom_in_ranges_from_the_fermi_level": {"−1.5 to 0 eV": 0.43, "−0.3 to 0 eV": 0.34, "0 to 0.3 eV": 0.38, "0 to 1.5 eV": 0.57}, "shares_at_the_fermi_level_percent": {"Hf 5d": 54, "Pt 5d": 16, "Sn 5p": 11, "Sn 5s": 2, "the rest": 18}, "states_at_the_fermi_level_per_eV_per_atom_of_its_element": {"Hf 5d": 0.5, "Pt 5d": 0.14, "Sn 5s": 0.043, "Sn 5p": 0.19}}, "ground_state": {"method": "r²SCAN", "program": "our DFT code", "energy_above_hull_meV_per_atom": 159, "magnetic_order": "none"}, "notes_on_the_results": {"notes": ["Within 1.5 eV of the Fermi level the density of states, per eV and atom and averaged over about 0.1 eV, is highest (1.00) at +1.15 eV. Within 1.5 eV of the Fermi level it is lowest (0.34) at −0.15 eV.", "The remaining notes are on the crystal's structure and ground state.", "Another structure of this formula, one built by analogy in space group P4_2/mnm, lies 45 meV per atom below the crystal."]}, "run_times": {"this_property": ["Our DFT code, r²SCAN single point with density of states (10 atoms, 250 k-points, 1,539-point k-mesh for the density of states): 27 s on 16 vCPUs (Intel Xeon)."]}}